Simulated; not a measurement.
{"formula": "K3I2Br", "space_group": "P-3m1", "property": "refractive index and optical absorption", "method": {"name": "r²SCAN with spin–orbit coupling, by independent particles, with the shift that would give HSE06's gap without the coupling, and without excitons, local fields or phonons", "program": "dft", "known_error": "In our tests it missed 15 measured gaps of compounds of Tl, Pb or Bi by 0.4 eV on average, mostly too low, and eight refractive indices were 4% too high."}, "notes": ["Each transition is smeared by 0.1 eV, which limits how well an onset is placed.", "The onsets rest on HSE06's gap, which is too narrow in such halides, and leave out excitons, which lower a real edge and so take back part of that error. In our tests on five, that gap lay from 1.5 eV under the measured edge of absorption to 0.3 above it.", "The remaining notes are on the crystal's structure and ground state.", "The gap of a halide in r²SCAN+rVV10 is typically 25 to 35% too narrow, by our tests.", "With spin–orbit coupling a gap in r²SCAN+rVV10 is usually too narrow, so it needn't be nearer the real one than the gap without."], "structure": {"cell": {"a": 4.842, "c": 11.87}, "sites": [["K", "1a", 0, 0, 0], ["K", "2d", "1/3", "2/3", 0.3495], ["I", "2d", "1/3", "2/3", 0.8252], ["Br", "1b", 0, 0, 0.5]], "relaxed_in": "r²SCAN+rVV10", "starting_structure": "a calculated one from the Materials Project"}, "values": {"refractive_index_at_long_wavelengths": 1.69, "electronic_permittivity": 2.87, "refractive_index_at_589_nm": 1.73, "birefringence_at_long_wavelengths": 0.002, "birefringence_at_589_nm": 0.003, "abbe_number": 29, "onset_of_direct_absorption_at_1_per_μm_eV": 4.75, "onset_above_band_gap_eV": 0.12, "onset_of_direct_absorption_at_10_per_μm_eV": 5.92, "direct_absorption_at_589_nm_per_μm": 0, "efficiency_of_an_ideal_solar_cell_0.5_μm_thick_by_direct_absorption_percent": 0.0}, "ground_state": {"method": "r²SCAN+rVV10", "program": "dft", "energy_above_hull_meV_per_atom": 5, "magnetic_order": "none"}, "notes_on_the_results": {"notes": ["Every transition is moved up by 0.39 eV, which without the coupling would make the least direct gap 4.94 eV, as in HSE06. The coupling narrows r²SCAN's least direct gap by 0.31 eV, to 4.24 eV, which the shift makes 4.63 eV. It narrows r²SCAN's band gap by 0.31 eV, and the same change turns the 4.94 eV in HSE06 into 4.63 eV.", "Some polarisation reaches 1 per μm at 4.71 eV, and at 4.81 eV all of them do, a spread of 0.10 eV. By axis, it is first reached at 4.71 eV across c and 4.81 eV along c.", "Up to 12 eV, the mean ε₂, smoothed by 0.1 eV, has peaks of 4.4 at 7.2 eV and 4.5 at 8.8 eV.", "Without the coupling, by the same functional and shift, absorption would reach 1 per μm at 5.00 eV, which is 0.06 eV above its band gap of 4.94 eV; the spread between polarisations would be 0.17 eV; the index at 589 nm would be 1.73; the Abbe number would be 29.5; a film's efficiency would be 0.0%."]}, "run_times": {"this_property": ["r²SCAN single point, 2 runs (6 atoms): 4 s (50 k-points) and 14 s (243 k-points) on 4 vCPUs (Intel Xeon).", "r²SCAN single point with band energies, 2 runs (6 atoms, 50 k-points): 3 s (bands at 3 k-points) and 6 s (bands at 51 k-points) on 4 vCPUs.", "HSE06 single point with band energies (6 atoms, 36 k-points, bands at 2 k-points): 8 s on 16 vCPUs (AMD EPYC).", "r²SCAN+SOC single point with band energies (6 atoms, 50 k-points, with a search for the band edges over many further k-points): 7 s on 16 vCPUs (AMD EPYC).", "r²SCAN+SOC single point with independent-particle optics (6 atoms, 72 k-points, 4,608-point k-mesh for the optics, 150 bands): 1.8 min on 16 vCPUs (AMD EPYC).", "r²SCAN single point with independent-particle optics (6 atoms, 72 k-points, 4,608-point k-mesh for the optics, 75 bands): 30 s on 16 vCPUs (AMD EPYC).", "r²SCAN single point with independent-particle optics (6 atoms, 72 k-points, 75 bands, k·p interpolation between the k-points): 30 s on 4 vCPUs (Intel Xeon).", "Together these used 45 vCPU-minutes."]}}